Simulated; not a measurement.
{"formula": "V4AuC2As", "space_group": "P-6m2", "property": "electric field gradients and quadrupole couplings", "method": {"name": "r²SCAN", "program": "dft", "known_error": "These runs use the DFT code's usual PAW data, as the ground state did."}, "notes": ["The gradients are for atoms at rest. Vzz is the tensor's principal value of largest size. A coupling is the size of eQVzz/h, for the isotope's tabulated quadrupole moment Q (Stone, IAEA, INDC(NDS)-0833, 2021). A site's number counts its element's sites in the structure's order.", "Spin–orbit coupling is left out, which can move the gradients at and beside Au. In our tests it moved some heavy elements' by next to nothing, and Bi's in Bi₂Se₃ by over half.", "The gradients are those of the magnetic state, whose order, uneven filling of the orbitals or slight distortion can give a site a gradient or an asymmetry that the structure's symmetry forbids. Where it makes a site's atoms differ, the largest is given. An NQR line leaves out the hyperfine field of that order, which would split it."], "caution": "Some of these results are doubtful; see the notes after them.", "structure": {"cell": {"a": 3.033, "c": 12.174}, "sites": [["V", "2g", 0, 0, 0.3519], ["V", "2h", "1/3", "2/3", 0.1806], ["Au", "1a", 0, 0, 0], ["C", "2i", "2/3", "1/3", 0.2624], ["As", "1d", "1/3", "2/3", 0.5]], "relaxed_in": "r²SCAN", "starting_structure": "a calculated one from the Open Quantum Materials Database"}, "values": {"sites": {"V1": {"Vzz_1e21_V_per_m2": 0.47, "asymmetry": 0.0, "isotope": "51V", "quadrupole_coupling_size_MHz": 0.596, "highest_NQR_line_MHz": 0.128}, "V2": {"Vzz_1e21_V_per_m2": 1.78, "asymmetry": 0.0, "isotope": "51V", "quadrupole_coupling_size_MHz": 2.24, "highest_NQR_line_MHz": 0.48}, "Au": {"Vzz_1e21_V_per_m2": -21.3, "asymmetry": 0.0, "Vzz_axis": "along c", "isotope": "197Au", "quadrupole_coupling_size_MHz": 282, "highest_NQR_line_MHz": 141}, "C": {"Vzz_1e21_V_per_m2": 0.14, "asymmetry": 0.0}, "As": {"Vzz_1e21_V_per_m2": -10.8, "asymmetry": 0.0, "isotope": "75As", "quadrupole_coupling_size_MHz": 80.9, "highest_NQR_line_MHz": 40.5}}}, "ground_state": {"method": "r²SCAN", "program": "dft", "energy_above_hull_meV_per_atom": 52, "magnetic_order": "ferromagnetic", "kind_of_order_is_decided_in_this_method": false}, "notes_on_the_results": {"notes": ["By Löwdin's projections in the DFT code, Au's d orbitals hold 9.62 electrons, and dxy + dx²−y² − (dxz + dyz)/2 − dz² is +0.07, with z along the axis of Vzz. These counts move charge from anions to cations, so they compare only between sites with like neighbours, and to about 0.03 electron. A positive imbalance makes Vzz more positive, but uneven p orbitals, which aren't counted, often outweigh it.", "The gradient at Au is less sure than the known error says. Those of linear gold(I) were 11 to 38% too small, and those of square-planar gold(III) up to 1.9 mm/s off, most of all where the measured one is near zero.", "At V1, V2, C and As, a coarser mesh of k-points may change the gradient by up to a quarter, or by 0.04 × 10²¹ V/m² where it is small.", "The remaining notes are on the crystal's structure and ground state.", "The magnetic order is undecided, since the lowest states are too close to rank with confidence. DFT often gives a metal weak moments that the real one lacks, so this one's may not be real."]}, "run_times": {"this_property": ["r²SCAN single point with electric field gradients (8 atoms, 5,103 k-points, spin-polarised): 6.0 min on 4 vCPUs (Intel Xeon).", "r²SCAN single point with electric field gradients on a coarser k-mesh as a check (8 atoms, 2,646 k-points, spin-polarised): 2.0 min on 4 vCPUs (Intel Xeon).", "r²SCAN single point (8 atoms, 1,024 k-points, spin-polarised): 1.8 min on 4 vCPUs (AMD EPYC).", "Together these used 39 vCPU-minutes."]}}